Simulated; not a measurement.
{"formula": "Sr5(PO4)3F", "space_group": "P6_3/m", "property": "electronic permittivity and Born charges", "method": {"name": "HSE06 perturbation theory, with the ions held, on the structure from r²SCAN", "program": "dft", "known_error": "In our tests of HSE06 on 19 crystals without moments, the electronic permittivity was typically 2% from the measured one, and at worst 35% too low."}, "notes": ["The indices and the reflectance, at normal incidence, hold well below the gap and above the vibrations, and the polarisability is by Clausius and Mossotti's relation. A single permittivity is a mean over directions, and the single index and the reflectance follow from the mean electronic permittivity. The principal indices are listed lowest first, and the birefringence is their spread.", "Tensors have x along a and y in the plane of a and b, and a Born tensor is that of the atom at its site's listed position, with a row for each direction of the field. An element's sites are numbered in the structure's order.", "The structure's stability wasn't tested in HSE06.", "The remaining notes are on the crystal's structure and ground state.", "The gap in r²SCAN is typically 20 to 30% too narrow, by our tests."], "values": {"electronic_permittivity": 2.62, "refractive_index": 1.62, "principal_refractive_indices": [1.616, 1.621, 1.621], "birefringence": 0.005, "reflectance_below_the_gap": 0.056, "electronic_polarisability_Å3_per_formula_unit": 25.0, "electronic_permittivity_tensor": [[2.63, 0, 0], [0, 2.63, 0], [0, 0, 2.61]], "born_charges_e": [{"site": "Sr1", "mean": 2.47, "tensor": [[2.4, -0.05, 0], [0.05, 2.4, 0], [0, 0, 2.6]]}, {"site": "Sr2", "mean": 2.52, "tensor": [[2.66, 0.08, 0], [0.06, 2.43, 0], [0, 0, 2.47]]}, {"site": "P", "mean": 3.25, "tensor": [[3.47, -0.21, 0], [-0.25, 3.16, 0], [0, 0, 3.13]]}, {"site": "O1", "mean": -1.81, "tensor": [[-2.5, -0.43, 0], [-0.46, -1.5, 0], [0, 0, -1.41]]}, {"site": "O2", "mean": -1.73, "tensor": [[-2.12, 0.36, 0], [0.37, -1.75, 0], [0, 0, -1.33]]}, {"site": "O3", "mean": -1.72, "tensor": [[-1.62, 0.09, 0.31], [0.11, -1.38, -0.25], [0.33, -0.26, -2.17]]}, {"site": "F", "mean": -1.29, "tensor": [[-1.57, 0.04, 0], [-0.04, -1.57, 0], [0, 0, -0.74]]}]}, "measured": ["Measured: refractive index 1.63 (hexagonal, single crystal, average index)."], "structure": {"cell": {"a": 9.725, "c": 7.299}, "sites": [["Sr", "4f", "1/3", "2/3", -0.0003], ["Sr", "6h", 0.0143, 0.2545, 0.25], ["P", "6h", 0.4001, 0.3679, 0.25], ["O", "6h", 0.1494, 0.6688, 0.25], ["O", "6h", 0.5362, 0.1197, 0.25], ["O", "12i", 0.0845, 0.3448, 0.5789], ["F", "2a", 0, 0, 0.25]], "relaxed_in": "r²SCAN", "starting_structure": "a measured one from the Crystallography Open Database"}, "ground_state": {"method": "r²SCAN", "program": "dft", "energy_above_hull_meV_per_atom": 0, "magnetic_order": "none"}, "run_times": {"this_property": ["HSE06 single point (42 atoms, 2×2×2 k-mesh): 26 s on 16 vCPUs (AMD EPYC).", "HSE06 DFPT permittivity and Born charges with their ground state (42 atoms, 2×2×2 k-mesh): 7.2 min on 32 vCPUs (AMD EPYC).", "Together these used 4.0 vCPU-hours."]}}